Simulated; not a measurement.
{"formula": "Pd5InSi", "space_group": "P4/mmm", "property": "Bader charges", "method": {"name": "r²SCAN, with Bader's analysis of the density", "program": "our DFT code", "known_error": "In our tests on over 100 crystals, our DFT code's and VASP's mean charges of an element differed by 0.01 e in the median, and by about 0.3 e at most, in perchlorates, where our DFT code's match a calculation with all the electrons."}, "notes": ["A Bader charge is not an oxidation state: in a salt it's usually smaller, and in an alloy it also counts how the atoms share the space.", "Our own script averages the atoms' charges, and gives any maximum of the density on a bond between two like atoms of a non-metal or metalloid to those atoms.", "Electrons between the atoms, as in an electride, count as an atom's unless the density has a maximum there."], "values": {"mean_charges_e": {"Pd": -0.36, "In": 0.83, "Si": 0.98}, "mean_basin_volumes_Å3": {"Pd": 16.9, "In": 14.8, "Si": 10.0}}, "structure": {"cell": {"a": 3.974, "c": 6.938}, "sites": [["Pd", "1a", 0, 0, 0], ["Pd", "4i", 0, 0.5, 0.2965], ["In", "1c", 0.5, 0.5, 0], ["Si", "1b", 0, 0, 0.5]], "relaxed_in": "r²SCAN", "starting_structure": "a calculated one, made by putting other elements into a structure from the Materials Project or the Crystallography Open Database and relaxing it with the learned potential PET-OMat"}, "ground_state": {"method": "r²SCAN", "program": "our DFT code", "energy_above_hull_meV_per_atom": 0, "magnetic_order": "none"}, "run_times": {"this_property": ["Our DFT code, r²SCAN single point with Bader charges (7 atoms, 810 k-points): 23 s on 4 vCPUs (AMD EPYC)."]}}